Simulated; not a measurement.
{"formula": "Sr2Zn2As3", "space_group": "C2/m", "property": "point defect", "of": {"defect": "Ge on As's site", "site": ["As", "4i", 0.109, 0, 0.9563]}, "method": {"name": "HSE06 supercell at one k-point, with the atoms held where r²SCAN left them after a search in PBEsol, and corrected for its size", "program": "VASP 6.6.1, with our DFT code for the band gap and the permittivities, and pydefect 0.10.1 for the correction", "known_error": "Only two deep acceptors' levels were checked, which were 0.06 and 0.13 eV deeper than measured."}, "notes": ["Only the nearest neighbours are listed, so longer bonds may be left out.", "A shallow level's depth isn't the hybrid's own, since the model takes its mass and permittivity from the study in r²SCAN."], "caution": "Some of these results are doubtful; see the notes after them.", "values": {"host_band_gap_eV": 0.65, "stable_charges": [0, -1], "transition_levels": [{"charges": "0/-1", "above_valence_band_eV": 0.02, "below_conduction_band_eV": 0.64, "kind": "shallow acceptor"}]}, "structure": {"cell": {"a": 16.28, "b": 4.28, "c": 11.967, "beta": 126.31}, "sites": [["Sr", "4i", 0.1069, 0, 0.4505], ["Sr", "4i", 0.2337, 0, 0.8369], ["Zn", "4i", 0.0879, 0, 0.1493], ["Zn", "4i", 0.4618, 0, 0.187], ["As", "4i", 0.109, 0, 0.9563], ["As", "4i", 0.3498, 0, 0.7059], ["As", "4i", 0.4252, 0, 0.3751]], "relaxed_in": "r²SCAN", "starting_structure": "a measured one from the Crystallography Open Database"}, "ground_state": {"method": "r²SCAN", "program": "our DFT code", "energy_above_hull_meV_per_atom": 0, "magnetic_order": "none"}, "notes_on_the_results": {"notes": ["Charges from +1 to −1 were calculated, in a supercell of 56 atoms whose images lie 10.4 Å apart. There, at one mean-value k-point, away from Γ, VASP relaxed ten defect structures with PBEsol, and then, with r²SCAN, the best at each charge that the defect held. A relaxation stops, often at its first step in the second functional, once it is predicted to gain under 4 meV more in the first or 8 meV in the second, and that gain is counted. One that runs out of steps may have up to 50 meV left. The size correction (after Kumagai and Oba) uses a static permittivity of 16.5 to 18.8 by axis, from our DFT code's perturbation theory with r²SCAN. That functional gives this crystal a direct gap of only 0.40 eV, so the permittivity is a rough one, from a coarse k-mesh that avoids the points of high symmetry. Of three sites it is on the one that is lowest at a charge of −1, by 0.11 and 0.36 eV in PBEsol. Its other charges were started only there, and on another site its levels may differ.", "VASP then ran HSE06 on two of the defect's structures and on the perfect cell, with the atoms held. Those are the states that were stable in r²SCAN or might become so, and the hybrid hasn't tested any other charge. The valence-band top is the perfect cell's highest level, moved by r²SCAN's step from its k-point to the true top, and the gap of 0.7 eV is HSE06's by our DFT code.", "As the Fermi level rises through the gap, the defect's charge goes from 0 to −1. (0/−1) is shallow: no deeper state of its hole was found, and a hydrogen-like model with a calculated band mass of 0.38 free-electron masses binds it by roughly 0.017 eV. No positive state was found to be stable in the gap.", "Counting from the valence-band top, the study from r²SCAN's energies, in the same gap, has (0/−1) shallow, about 0.017 eV from the valence-band top by a hydrogen-like model.", "At a charge of −1, it has 4 Zn at 2.48 to 2.61 Å, where As had 4 Zn at 2.53 to 2.66 Å.", "In HSE06 some of the charge is in a band at a charge of 0, so that state is left out.", "These further numbers aren't settled. A state at a charge of 0 isn't counted, since some of the charge is in a band. If it is counted, then by HSE06's own states, at 0 and −1, (0/−1) lies 0.01 eV above the valence-band top. The energy of so spread a hole depends on the cell. At its one k-point, the perfect crystal's highest filled level lies 0.29 eV below the valence-band top, and the hole gains up to 0.10 eV by exchange with itself.", "The remaining notes are on the crystal's structure and ground state.", "In r²SCAN, a gap as narrow as this crystal's is often half the real one, or less."]}, "run_times": {"this_property": ["Our DFT code, r²SCAN single point (14 atoms, 36 k-points): 15 s on 4 vCPUs (AMD EPYC).", "Our DFT code, HSE06 single point with band energies (14 atoms, 54 k-points, bands at 6 k-points): 5.1 min on 16 vCPUs (AMD EPYC).", "Our DFT code, r²SCAN single point with band energies (14 atoms, 81 k-points, bands at 4 k-points): 19 s on 4 vCPUs (AMD EPYC).", "Our DFT code, r²SCAN DFPT permittivity and Born charges with their ground state (14 atoms, 30 k-points): 3.9 min on 16 vCPUs (AMD EPYC).", "Our DFT code, r²SCAN DFPT Γ-point phonons with their ground state (14 atoms, 30 k-points): 14 min on 16 vCPUs (AMD EPYC).", "pydefect, finite-size charge corrections, 10 runs: 2 s each on 4 vCPUs, summing to 20 s.", "Its runs, timed or not, include those on the perfect crystal, and the semilocal search for the defect's structures."]}}